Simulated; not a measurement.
{"formula": "Bi2W2O9", "space_group": "Pbcn", "property": "surface energy and band edges", "of": {"face": "(1 0 0)", "termination": "half a plane of O, with O at 1.56 Å and W at 1.82 Å beneath it as cut"}, "method": {"name": "r²SCAN on a slab, with HSE06 for the band edges that are marked so", "program": "dft", "known_error": "In our tests on ten faces, ionisation energies were on average 0.4 eV off in HSE06 and 0.8 in r²SCAN, and up to 1.1 and 1.7 too low (MgO), and seven faces' affinities 0.3 and 0.4 eV off on average, and up to 0.9 and 1.2; the surface energy is untested."}, "notes": ["The band edges are the crystal's own, and leave out the face's states in the gap.", "The cut leaves half of one plane on each side, and a face that ends in a whole plane can have very different values.", "The cut breaks 6.7 W–O (1.90 Å) bonds per nm², for the two new faces together.", "The slab is bare and stoichiometric. A learned potential (PET-OMat) chose its cut and starting positions, from which r²SCAN relaxed it, with its middle held. A reconstruction may have been missed."], "values": {"surface_energy_J_per_m2": 0.92, "ionisation_energy_eV": 8.26, "electron_affinity_eV": 5.45, "ionisation_energy_hse06_eV": 8.81, "electron_affinity_hse06_eV": 5.22, "gap_at_face_eV": 2.1, "filled_surface_states_above_valence_top_eV": 0.1, "empty_surface_states_below_conduction_bottom_eV": 0.61, "tensile_surface_stress_averaged_over_directions_N_per_m": 1.8, "outer_atoms_move_out_from_slab_middle_A": {"O": 0.13}}, "structure": {"cell": {"a": 23.837, "b": 5.437, "c": 5.458}, "sites": [["Bi", "8d", 0.1963, 0.2282, 0.134], ["W", "8d", 0.0764, 0.2543, 0.6666], ["O", "4c", 0, 0.6911, 0.25], ["O", "8d", 0.0655, 0.0423, 0.4256], ["O", "8d", 0.0879, 0.4695, 0.9937], ["O", "8d", 0.1514, 0.1809, 0.7269], ["O", "8d", 0.2498, 0.0121, 0.414]], "relaxed_in": "r²SCAN", "starting_structure": "a measured one from the Crystallography Open Database", "slab": {"atoms": 104, "thickness_A": 47.7, "surface_cell": {"a": 5.44, "b": 5.46, "gamma": 90.0}}}, "ground_state": {"method": "r²SCAN", "program": "dft", "energy_above_hull_meV_per_atom": 0, "magnetic_order": "none"}, "notes_on_the_results": {"notes": ["The values leave out spin–orbit coupling, which takes the crystal's gap from 2.82 to 2.73 eV, and can move both band edges.", "The remaining notes are on the crystal's structure and ground state.", "Without spin–orbit coupling, a wide gap in r²SCAN of an oxide of Bi is typically within about 10% of the measured edge of absorption."]}, "run_times": {"this_property": ["The learned potential PET-OMat, first guess at the structure, which DFT may not use (52 atoms): 14 s on 4 vCPUs (AMD EPYC).", "The learned potential PET-OMat, screening and relaxations of candidate slabs, 4 runs: from 5.4 min (at most 128 atoms, 1 face) to 24 min (at most 200 atoms, 9 faces) on 16 vCPUs (AMD EPYC), summing to 46 min.", "r²SCAN relaxation in a fixed cell, 8 runs (cell with vacuum): from 31 s (52 atoms, 9 k-points, 9 steps) to 5.6 min (260 atoms, 3 k-points, 10 steps) on 16 vCPUs (AMD EPYC), summing to 17 min.", "r²SCAN single point, 13 runs: from 14 s (52 atoms, 9 k-points, cell with vacuum) to 3.1 min (260 atoms, 4 k-points, cell with vacuum) on 16 vCPUs (AMD EPYC), summing to 12 min.", "r²SCAN single point (52 atoms, 20 k-points): 20 s on 4 vCPUs (AMD EPYC).", "r²SCAN single point with band energies, 5 runs: from 11 s (52 atoms, 18 k-points, bands at 1 k-point) to 7.2 min (260 atoms, 4 k-points, bands at 13 k-points, cell with vacuum) on 16 vCPUs (AMD EPYC), summing to 15 min.", "HSE06 single point with band energies (52 atoms, 18 k-points, bands at 4 k-points): 67 s on 32 vCPUs (AMD EPYC).", "HSE06 single point, out of memory (156 atoms, 3 k-points, cell with vacuum): 74 s on 16 vCPUs (AMD EPYC).", "HSE06 single point (52 atoms, 9 k-points, cell with vacuum): 10 min on 16 vCPUs (AMD EPYC).", "HSE06 single point (104 atoms, 3 k-points, cell with vacuum): 43 min on 32 vCPUs (Intel Xeon).", "Together these used 51 vCPU-hours.", "These runs were for 4 cuts of its faces together."]}}